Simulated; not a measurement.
{"formula": "Na6CuF8", "space_group": "I4/mmm", "property": "magnetic ground state among collinear orders", "method": {"name": "r²SCAN", "program": "dft", "known_error": "On insulators without a U in our tests, it told rightly whether a magnet has a net moment or is an antiferromagnet in 124 of 135, missed measured ordered moments by 0.4 μB on average, and gave an order to 9 of 22 that really have none. Its competing phases and elements may have used any of our builds. Put on one zero, their energies agreed within 0.13 meV per atom in nine of ten, but about one magnetic run in fifty ended in another state."}, "notes": ["The moments are spins alone, and a site's is that within a sphere whose radius is about 0.4 of its atom's shortest bond.", "A label such as F3 counts that element's sites, in the structure's order."], "caution": "Some of these results are doubtful; see the notes after them.", "structure": {"cell": {"a": 6.439, "c": 9.248}, "sites": [["Na", "4c", 0, 0.5, 0], ["Na", "8f", 0.25, 0.25, 0.25], ["Cu", "2a", 0, 0, 0], ["F", "4d", 0, 0.5, 0.25], ["F", "4e", 0, 0, 0.243], ["F", "8h", 0.213, 0.213, 0]], "relaxed_in": "r²SCAN", "starting_structure": "a calculated one, made by putting other elements into a structure from the Materials Project or the Crystallography Open Database and relaxing it with the learned potential PET-OMat"}, "values": {"magnetic_order": "ferromagnetic", "kind_of_order_is_decided_in_this_method": false, "net_moment_μB_per_formula_unit": 1.0, "magnetisation_T": 0.061, "site_moments_μB": {"Cu": 0.78, "F3": 0.06}, "list_of_orders_from_another_structure_or_filling": [{"order": "spins opposed in 2/3 of the Cu–Cu pairs at 6.47 Å", "energy_meV_per_magnetic_atom": -81}, {"order": "parallel spins", "energy_meV_per_magnetic_atom": 0}, {"order": "spins opposed in half of the Cu–Cu pairs at 6.47 Å", "energy_meV_per_magnetic_atom": 7.0}, {"order": "no moments", "energy_meV_per_magnetic_atom": 414}]}, "ground_state": {"method": "r²SCAN", "program": "dft", "energy_above_hull_meV_per_atom": 14}, "notes_on_the_results": {"notes": ["By their coarse meshes of k-points, the list's energies can be several meV off.", "The crystal's relaxation began in space group Fm-3m with 15 atoms in the primitive cell, and didn't keep that symmetry.", "The magnetic order is undecided, since the lowest states are too close to rank with confidence. One of them has opposed spins and no net moment, and the values are for another.", "This is the lowest state found from eight collinear starts. The list's distances and energies, per Cu, are from rougher runs with fewer k-points, on the structure to which parallel spins first relaxed. With the two compared states relaxed and with the full k-points, the best other state lies 0.2 meV per Cu higher. In the list, the states at 0, +7.0 and +414 are metals.", "Parallel spins gain 286 meV per Cu on leaving the crystal's symmetry, under which the electrons share a degenerate level's orbitals equally. That comes from filling some of those orbitals rather than others, together with the distortion, and mostly from the filling if the atoms hardly move.", "The list is from before parallel spins gained 286 meV per Cu, so its differences hold much of that gain, and aren't couplings of the spins.", "Without a U, the gap in r²SCAN of a compound with moments on an open d shell can be several times too narrow."]}}